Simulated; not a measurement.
{"formula": "Rb2Fe(SO4)2·6H2O", "space_group": "P2_1/c", "property": "band gap and magnetic moments under pressure", "method": {"name": "r²SCAN+U (U = 2.5 eV on Fe), from cells of slightly less and more volume with the shape and atoms relaxed, at 0 K", "program": "dft", "known_error": "In our tests of r²SCAN on nine mostly stiff crystals without moments, the gap's dE/d ln V was on average 1.0 eV from the measured one and its dE/dP 7 meV per GPa, though a soft crystal's error per GPa can be many times that, and those tests say nothing of a magnet's slopes."}, "notes": ["The remaining notes are on the crystal's structure and ground state.", "In our tests on oxides, the gap in r²SCAN with a U missed measured ones by 0.5 eV on average, and was about as often too wide as too narrow.", "r²SCAN+U can choose the wrong magnetic order, or give one to a crystal that really has none."], "caution": "Some of these results are doubtful; see the notes after them.", "structure": {"cell": {"a": 6.275, "b": 12.416, "c": 9.17, "beta": 105.29}, "sites": [["Rb", "4e", 0.3457, 0.1506, 0.6299], ["Fe", "2a", 0, 0, 0], ["H", "4e", 0.0133, 0.6891, 0.6529], ["H", "4e", 0.0785, 0.5996, 0.7779], ["H", "4e", 0.0954, 0.1283, 0.2484], ["H", "4e", 0.3235, 0.0971, 0.2165], ["H", "4e", 0.325, 0.645, 0.5274], ["H", "4e", 0.3375, 0.5632, 0.4], ["S", "4e", 0.2711, 0.6377, 0.0971], ["O", "4e", 0.0165, 0.1142, 0.8242], ["O", "4e", 0.0574, 0.6749, 0.1208], ["O", "4e", 0.1702, 0.1182, 0.1684], ["O", "4e", 0.2331, 0.5727, 0.9577], ["O", "4e", 0.2985, 0.569, 0.4968], ["O", "4e", 0.3903, 0.57, 0.2271], ["O", "4e", 0.4118, 0.7322, 0.0878]], "relaxed_in": "r²SCAN+U (U = 2.5 eV on Fe)", "starting_structure": "a calculated one from the Materials Project"}, "values": {"gap_slope_with_pressure_meV_per_GPa": -6.2, "gap_slope_with_log_volume_eV": 0.16, "least_direct_gap_slope_with_log_volume_eV": 0.17, "log_moment_slope_with_log_volume": 0.0, "hydrostatic_bulk_modulus_GPa": 25.9}, "ground_state": {"method": "r²SCAN+U", "program": "dft", "energy_above_hull_meV_per_atom": 0, "band_gap_eV": 3.67, "magnetic_order": "ferromagnetic", "kind_of_order_is_decided_in_this_method": false}, "notes_on_the_results": {"notes": ["With 2% less and more volume (steps of 0.02 in ln V), and the shape and atoms relaxed, in the same magnetic order, the pressure changes by +0.54 and −0.49 GPa, which is a bulk modulus of 25.9 GPa. Each 1% of volume changes a by 0.37%, b by 0.25% and c by 0.32%, and the angles too.", "The r²SCAN+U gap changes by −5 meV when squeezed and by +1 meV when stretched, so dE/d ln V is 0.16 eV and dE/dP is −6.2 meV per GPa. The two sides differ, so that slope is rough.", "The gap stays direct, so the least direct gap has nearly the same slope.", "The integral of the spin density's size, which is 0.13 μB per atom, changes by +0.01% when squeezed and by −0.01% when stretched, so d ln m/d ln V is 0.00. The net moment doesn't change.", "A slope of under 1 eV in the volume is within the method's error, so even its sign is unsure.", "The remaining notes are on the crystal's structure and ground state.", "The magnetic order is undecided, since the lowest states are too close to rank with confidence."]}, "run_times": {"this_property": ["r²SCAN+U relaxation in a fixed cell, 9 runs (62 atoms, 63 k-points, spin-polarised): from 55 s (2 steps) to 3.1 min (6 steps) on 16 vCPUs (AMD EPYC), summing to 17 min.", "r²SCAN+U single point with band energies, 3 runs (62 atoms, 63 k-points, spin-polarised): from 60 s (bands at 40 k-points) to 3.0 min (bands at 41 k-points) on 16 vCPUs, summing to 6.6 min.", "Together these used 6.3 vCPU-hours."]}}